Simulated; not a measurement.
{"formula": "SiO2", "space_group": "Pm-3m", "property": "elastic stiffness", "method": {"name": "r²SCAN, from the stresses under small strains with the atoms relaxed, at 0 K", "program": "dft", "known_error": "In our tests of r²SCAN on semiconductors and insulators without moments, the bulk modulus was typically 6% from the measured one (167 crystals), and the shear modulus 4%, mostly too high (57)."}, "notes": ["The remaining notes are on the crystal's structure and ground state.", "A real form can lie above another if it is made at high pressure or temperature. DFT can also misrank two forms, as r²SCAN puts rutile above anatase, and hcp Co above bcc.", "The gap in r²SCAN is typically 20 to 30% too narrow, by our tests."], "caution": "Some of these results are doubtful; see the notes after them.", "values": {"bulk_modulus_GPa": null, "shear_modulus_GPa": null, "young_modulus_GPa": null, "poisson_ratio": null, "elastically_stable": null, "elastic_constants_GPa": null, "density_g_per_cm3": 1.42}, "measured": ["Measured on SiO2 (phase not stated): density 2.6 g/cm³ (not fused silica).", "Measured on SiO2 (amorphous, fused quartz glass): density 2.2 g/cm³ (293 K).", "Measured on SiO2 (hexagonal): density 2650 kg/m³, or 2.65 g/cm³ (298 K)."], "structure": {"cell": {"a": 11.909}, "sites": [["Si", "24k", 0, 0.1833, 0.3689], ["O", "12h", 0.2166, 0.5, 0], ["O", "12i", 0, 0.2965, 0.2965], ["O", "24m", 0.1109, 0.1109, 0.3396]], "relaxed_in": "r²SCAN", "starting_structure": "a measured one from the Crystallography Open Database"}, "ground_state": {"method": "r²SCAN", "program": "dft", "energy_above_hull_meV_per_atom": 25, "magnetic_order": "none"}, "notes_on_the_results": {"notes": ["A strain of about 1% moves atoms by up to 0.25 Å, too far for the stresses to be taken as linear in it, so there are no reliable elastic constants. The crystal is very soft along that motion, or unstable. Atoms of the site O3, counting that element's sites in the structure's order, move furthest, one of them roughly along [111], under the strain ε₂ = −1%, ε₅ = +1.5%.", "A linear fit to the stresses all the same gives, in GPa, C₁₁ = 58.6, C₁₂ = 30.5, C₄₄ = 20.3 (atoms relaxed under strains of about 1%). Hill's mean of those gives a bulk modulus of 39.8 GPa and a shear modulus of 17.5 GPa. These numbers may be far off, and don't count as results.", "The remaining notes are on the crystal's structure and ground state.", "The crystal lies 25 meV per atom above another structure of this formula, a measured one (COD 9005017) in space group P3_221."]}, "run_times": {"this_property": ["r²SCAN relaxation in a fixed cell for the elastic constants, 2 runs (72 atoms, 3×3×3 k-mesh): 6 s (9 steps) and 7 s (11 steps) on one H100 GPU."]}}